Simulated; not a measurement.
{"formula": "LaMg2Ru", "space_group": "Pnma", "property": "electric field gradients and quadrupole couplings", "method": {"name": "r²SCAN", "program": "our DFT code", "known_error": "In our tests on 74 crystals, 83 quadrupole couplings of various elements lay typically 10% from the measured ones, and within 25% four times in five, though small ones can be far off."}, "notes": ["The gradients are for atoms at rest. Vzz is the tensor's principal value of largest size. A coupling is the size of eQVzz/h, for the isotope's tabulated quadrupole moment Q (Stone, IAEA, INDC(NDS)-0833, 2021)."], "caution": "Some of these results are doubtful; see the notes after them.", "values": {"sites": {"La": {"Vzz_1e21_V_per_m2": 19.6, "asymmetry": 0.62, "Vzz_axis": "towards a neighbouring Ru", "isotope": "139La", "quadrupole_coupling_size_MHz": 97.8, "highest_NQR_line_MHz": 20.1}, "Mg": {"Vzz_1e21_V_per_m2": 2.2, "asymmetry": 0.71, "isotope": "25Mg", "quadrupole_coupling_size_MHz": 10.6, "highest_NQR_line_MHz": 2.93}, "Ru": {"Vzz_1e21_V_per_m2": 14.5, "asymmetry": 0.18, "isotope": "101Ru", "quadrupole_coupling_size_MHz": 161, "highest_NQR_line_MHz": 48.0}}}, "structure": {"cell": {"a": 7.508, "b": 8.385, "c": 5.977}, "sites": [["La", "4c", 0.0569, 0.25, 0.0999], ["Mg", "8d", 0.1573, 0.0657, 0.6145], ["Ru", "4c", 0.3383, 0.25, 0.9268]], "relaxed_in": "r²SCAN", "starting_structure": "a guess, made by putting other elements into another crystal's structure, and relaxing or resizing it with learned potentials"}, "ground_state": {"method": "r²SCAN", "program": "our DFT code", "energy_above_hull_meV_per_atom": 0, "magnetic_order": "none"}, "notes_on_the_results": {"notes": ["At Mg and Ru, a coarser mesh of k-points may change the gradient by up to a quarter, or by 0.04 × 10²¹ V/m² where it is small.", "The remaining notes are on the crystal's structure and ground state.", "An estimate puts this formula's other structure higher. It rests on a stored DFT result in ABINIT's r²SCAN, shifted by a fit to the scale of our DFT code's r²SCAN. Only the shift depends on a structure that a learned potential relaxed."]}, "run_times": {"this_property": ["Our DFT code, r²SCAN single point with electric field gradients, 2 runs (16 atoms): 10 s (240 k-points) and 29 s (504 k-points) on 16 vCPUs."]}}